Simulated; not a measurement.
{"formula": "V3S5", "space_group": "P1", "property": "electric field gradients and quadrupole couplings", "method": {"name": "r²SCAN", "program": "dft", "known_error": "In our tests on 74 crystals, none a known magnet or with a U, 83 quadrupole couplings lay typically 10% from the measured ones, but small ones can be far off, and in four salts with nearly degenerate d orbitals Fe's Mössbauer splittings were mostly 1.6 to 3 times too large."}, "notes": ["The gradients are for atoms at rest. Vzz is the tensor's principal value of largest size. A coupling is the size of eQVzz/h, for the isotope's tabulated quadrupole moment Q (Stone, IAEA, INDC(NDS)-0833, 2021). A site's number counts its element's sites in the structure's order.", "The gradients are those of the magnetic state, whose order, uneven filling of the orbitals or slight distortion can give a site a gradient or an asymmetry that the structure's symmetry forbids. Where it makes a site's atoms differ, the largest is given. An NQR line leaves out the hyperfine field of that order, which would split it.", "The remaining notes are on the crystal's structure and ground state.", "r²SCAN can choose the wrong magnetic order, or give one to a crystal that really has none."], "caution": "Some of these results are doubtful; see the notes after them.", "structure": {"cell": {"a": 5.58, "b": 7.112, "c": 7.832, "alpha": 110.81, "beta": 97.18, "gamma": 104.92}, "sites": [["V", "1a", 0, 0, 0], ["V", "1a", 0.0706, 0.2906, 0.8008], ["V", "1a", 0.1991, 0.3955, 0.3934], ["V", "1a", 0.4132, 0.8018, 0.7985], ["V", "1a", 0.6074, 0.1938, 0.1935], ["V", "1a", 0.7991, 0.598, 0.5958], ["S", "1a", 0.0444, 0.652, 0.8916], ["S", "1a", 0.1024, 0.9419, 0.7042], ["S", "1a", 0.2411, 0.0559, 0.2921], ["S", "1a", 0.3028, 0.3406, 0.1008], ["S", "1a", 0.4331, 0.4503, 0.6922], ["S", "1a", 0.4956, 0.7368, 0.498], ["S", "1a", 0.6396, 0.852, 0.0927], ["S", "1a", 0.7032, 0.1453, 0.8995], ["S", "1a", 0.8427, 0.2525, 0.4946], ["S", "1a", 0.9007, 0.5401, 0.3025]], "relaxed_in": "r²SCAN", "starting_structure": "a guess, made by putting other elements into another crystal's structure, and relaxing or resizing it with learned potentials"}, "values": {"sites": {"V1": {"Vzz_1e21_V_per_m2": -4.4, "asymmetry": 0.09, "Vzz_axis": "at 44° to its shortest bond (to S)", "isotope": "51V", "quadrupole_coupling_size_MHz": 5.54, "highest_NQR_line_MHz": 1.19}, "V2": {"Vzz_1e21_V_per_m2": 1.87, "asymmetry": 0.33, "Vzz_axis": "at 51° to its shortest bond (to S)", "isotope": "51V", "quadrupole_coupling_size_MHz": 2.35, "highest_NQR_line_MHz": 0.499}, "V3": {"Vzz_1e21_V_per_m2": -4.56, "asymmetry": 0.78, "Vzz_axis": "at 47° to its shortest bond (to S)", "isotope": "51V", "quadrupole_coupling_size_MHz": 5.74, "highest_NQR_line_MHz": 1.15}, "V4": {"Vzz_1e21_V_per_m2": -4.57, "asymmetry": 0.42, "Vzz_axis": "at 44° to its shortest bond (to S)", "isotope": "51V", "quadrupole_coupling_size_MHz": 5.74, "highest_NQR_line_MHz": 1.21}, "V5": {"Vzz_1e21_V_per_m2": -4.54, "asymmetry": 0.37, "Vzz_axis": "at 45° to its shortest bond (to S)", "isotope": "51V", "quadrupole_coupling_size_MHz": 5.71, "highest_NQR_line_MHz": 1.21}, "V6": {"Vzz_1e21_V_per_m2": -4.73, "asymmetry": 0.7, "Vzz_axis": "at 40° to its shortest bond (to S)", "isotope": "51V", "quadrupole_coupling_size_MHz": 5.95, "highest_NQR_line_MHz": 1.21}, "S1": {"Vzz_1e21_V_per_m2": -1.79, "asymmetry": 0.12, "isotope": "33S", "quadrupole_coupling_size_MHz": 3.0, "highest_NQR_line_MHz": 1.51}, "S2": {"Vzz_1e21_V_per_m2": 2.02, "asymmetry": 0.75, "isotope": "33S", "quadrupole_coupling_size_MHz": 3.39, "highest_NQR_line_MHz": 1.85}, "S3": {"Vzz_1e21_V_per_m2": -4.8, "asymmetry": 0.08, "isotope": "33S", "quadrupole_coupling_size_MHz": 8.05, "highest_NQR_line_MHz": 4.03}, "S4": {"Vzz_1e21_V_per_m2": -1.85, "asymmetry": 0.89, "isotope": "33S", "quadrupole_coupling_size_MHz": 3.1, "highest_NQR_line_MHz": 1.74}, "S5": {"Vzz_1e21_V_per_m2": -2.23, "asymmetry": 0.14, "isotope": "33S", "quadrupole_coupling_size_MHz": 3.74, "highest_NQR_line_MHz": 1.88}, "S6": {"Vzz_1e21_V_per_m2": -4.82, "asymmetry": 0.15, "isotope": "33S", "quadrupole_coupling_size_MHz": 8.1, "highest_NQR_line_MHz": 4.06}, "S7": {"Vzz_1e21_V_per_m2": -4.4, "asymmetry": 0.09, "isotope": "33S", "quadrupole_coupling_size_MHz": 7.38, "highest_NQR_line_MHz": 3.69}, "S8": {"Vzz_1e21_V_per_m2": 1.85, "asymmetry": 0.55, "isotope": "33S", "quadrupole_coupling_size_MHz": 3.1, "highest_NQR_line_MHz": 1.62}, "S9": {"Vzz_1e21_V_per_m2": -2.02, "asymmetry": 0.24, "isotope": "33S", "quadrupole_coupling_size_MHz": 3.39, "highest_NQR_line_MHz": 1.71}, "S10": {"Vzz_1e21_V_per_m2": -5.05, "asymmetry": 0.11, "isotope": "33S", "quadrupole_coupling_size_MHz": 8.48, "highest_NQR_line_MHz": 4.25}}}, "ground_state": {"method": "r²SCAN", "program": "dft", "energy_above_hull_meV_per_atom": 55, "magnetic_order": "antiferromagnetic"}, "notes_on_the_results": {"notes": ["By Löwdin's projections, V3's d orbitals hold 3.84 electrons, and dxy + dx²−y² − (dxz + dyz)/2 − dz² is −0.07, with z along the axis of Vzz; V4's d orbitals hold 3.86 electrons, and dxy + dx²−y² − (dxz + dyz)/2 − dz² is −0.10, with z along the axis of Vzz; V6's d orbitals hold 3.84 electrons, and dxy + dx²−y² − (dxz + dyz)/2 − dz² is −0.11, with z along the axis of Vzz. These counts move charge from anions to cations, so they compare only between sites with like neighbours, and to about 0.03 electron. A positive imbalance makes Vzz more positive, but uneven p orbitals, which aren't counted, often outweigh it.", "Where the asymmetry is near 1, Vzz's sign and axis say little.", "The remaining notes are on the crystal's structure and ground state.", "Another structure of this formula, one from the Materials Project in space group P-1, lies 30 meV per atom below the crystal.", "Calculated moments can open a gap as narrow as this crystal's in one that is really a metal, as r²SCAN's do in TaSe₂, though a real gap may also be wider."]}, "run_times": {"this_property": ["r²SCAN single point with electric field gradients (32 atoms, 192 k-points, spin-polarised): 6.3 min on 16 vCPUs (AMD EPYC).", "r²SCAN single point (32 atoms, 192 k-points, spin-polarised): 6.4 min on 16 vCPUs (AMD EPYC).", "Together these used 3.4 vCPU-hours."]}}